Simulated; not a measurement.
{"formula": "Y4CoPd3", "space_group": "P4/mmm", "property": "plasma frequency and Fermi velocity", "method": {"name": "r²SCAN", "program": "The DFT code and BoltzTraP2 26.3.1", "known_error": "In our tests on 28 metals, its plasma frequencies missed the measured ones by 13% in the median and were mostly too high, most of all in the magnets Fe and FeSn, at 1.7 and 2.6 times the measured."}, "notes": ["BoltzTraP2 interpolated the bands from 2958 irreducible k-points. The sums over the Fermi surface are at 300 K, without spin–orbit coupling. The plasma frequency is Drude's, unscreened. All electrons are taken to have one mean free path λ, which isn't calculated. Correlations that make electrons heavier are left out.", "These are the figures of the magnetic order that is given, and can change much with that order.", "The remaining notes are on the crystal's structure and ground state.", "r²SCAN puts the magnetic metals Cr, Fe and Co too low in energy beside many of their compounds, so one that has been made can seem unstable, most of all where that element is among its competing phases.", "r²SCAN can give a metal moments that are too large, or that the real one lacks, and can choose the wrong order."], "structure": {"cell": {"a": 3.477, "c": 13.883}, "sites": [["Y", "2g", 0, 0, 0.1193], ["Y", "2g", 0, 0, 0.3731], ["Co", "1c", 0.5, 0.5, 0], ["Pd", "1d", 0.5, 0.5, 0.5], ["Pd", "2h", 0.5, 0.5, 0.2488]], "relaxed_in": "r²SCAN", "starting_structure": "a calculated one from the Alexandria database"}, "values": {"plasma_frequency_eV": 4.45, "rms_fermi_velocity_1e5_m_per_s": 5.27, "resistivity_times_mean_free_path_1e-16_ohm_m2": 14.2, "lowest_plasma_frequency_eV": 2.62, "highest_plasma_frequency_eV": 5.12, "resistivity_times_mean_free_path_along_best_axis_1e-16_ohm_m2": 11.3, "resistivity_times_mean_free_path_along_worst_axis_1e-16_ohm_m2": 29.3}, "ground_state": {"method": "r²SCAN", "program": "dft", "energy_above_hull_meV_per_atom": 26, "magnetic_order": "antiferromagnetic"}, "notes_on_the_results": {"notes": ["The plasma frequency is 5.12 eV in the ab plane and 2.62 along c, with a root mean square of 4.45. On their own k-mesh, these sums have 0.57 states per eV and atom at the Fermi level.", "The resistivity times λ is 11.3 × 10⁻¹⁶ Ω m² in the ab plane and 29.3 along c, with a harmonic mean of 14.2."]}, "run_times": {"this_property": ["r²SCAN single point with band energies, 23 runs (16 atoms, 256 k-points, spin-polarised): from 34 s (bands at 42 k-points) to 1.9 min (bands at 284 k-points) on 16 vCPUs, summing to 23 min.", "BoltzTraP2, band interpolation and Boltzmann transport, 6 runs (16 atoms, 24 bands): from 6 s (42 irreducible k-points) to 1.7 min (2,958 irreducible k-points) on 4 vCPUs (AMD EPYC), summing to 2.6 min.", "Together these used 6.2 vCPU-hours."]}}